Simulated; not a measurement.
{"material": "amorphous B₃₂H₂₈N₂₅C₁₅ at 1.753 g/cm³", "family": "covalent amorphous films", "design": {"base": "B", "second": "N", "second_percent": 25, "third": "H", "third_percent": 28, "fourth": "C", "fourth_percent": 15, "packing": 62}, "nominal_atomic_percent": {"B": 32.0, "C": 15.0, "H": 28.0, "N": 25.0}, "method": "Learned potentials (NEPs) cooled 6 melts of about 124 atoms (starting temperature 3500 to 4000 K) at 7.7 to 8.8 K/ps, at the design's density. Of several coolings of each, the amorphous one of lowest energy was annealed by the learned potential PET-MAD. The amorphous ones were 6 from NEP89. r²SCAN+rVV10 then relaxed each glass's atoms at 0 K. Springs hindered gas molecules from forming while it was hot, and where there is Si they also hinder any O from bonding to C or H. The density is an input. So fast a quench leaves far more dangling bonds than a real film has, and the composition may really crystallise or unmix. VASP then calculated the cells in r²SCAN+rVV10 at one k-point, without spin. A cell counts as relaxed if no force is over 0.15 eV/Å. A learned potential proposes how the ions follow a strain or a field, and directions in which it slides are pinned. That can leave one cell's modulus a fifth too high. The moduli are Voigt's averages, an upper bound. Neighbours are counted within 0.4 Å of the sum of their covalent radii but not across four-membered rings, and their means are over the atoms other than hydrogen. The mean bond length averages each kind of bond's median, and leaves out bonds to hydrogen. The formation energy is from the elements' crystals and molecules, whose runs had their own cutoff and k-meshes, with no correction. The electrons' responses are plain r²SCAN's. The spectrum is of independent electrons on a finer mesh, with the empty bands raised by HSE06's shift. The index is at 633 nm, from ε∞ in a finite field, with that spectrum's dispersion. A defect's absorption can pull a cell's index below √ε∞.", "check_against_measurements": {"summary": "Against measurements on deposited films, at their measured densities, this method's mean error, and its root-mean-square error in a change, were: Young's modulus 15% high and 31% (9 cases, and 4 with no value); index 31% high and 76% (10 cases, and 7 with no value); dielectric constant κ 4% low and 23% (13 cases, and 1 with no value). Over amorphous materials of all sorts, they were 1% high and 2% for 50 bond lengths, and 1% high and 13% for 53 coordination numbers. The index did no better than predicting no change. No formation energy or thermal conductivity was compared.", "properties": {"Young's modulus": {"bar": "missed, with an error in a change of 31%, against a bar of 22% and 143% for predicting no change", "least_change_taken_as_resolved": "37%"}, "dielectric constant κ": {"bar": "missed, with an error in a change of 23%, against a bar of 15% and 40% for predicting no change", "least_change_taken_as_resolved": "27%"}, "mean bond length": {"bar": "missed, with an error in a change of 2.7% among films, against a bar of 2% and 22% for predicting no change", "least_change_taken_as_resolved": "4%"}, "mean coordination number": {"bar": "missed, with an error in a change of 13% (15% among films), against a bar of 10% and 69% for predicting no change", "least_change_taken_as_resolved": "17%"}}, "failed": {"refractive index": "an error in a change of 76%, against a bar of 3.5% and 18% for predicting no change"}}, "caution": "Some of these results are doubtful; see the notes after them.", "density_g_per_cm3": {"mean": 1.753, "standard_error": 0.0, "cells": 6}, "youngs_modulus_gpa": {"mean": 105.713, "standard_error": 7.99, "cells": 6}, "refractive_index": {"mean": 1.912, "standard_error": 0.027, "cells": 3}, "static_dielectric_constant": {"mean": 4.617, "standard_error": 0.089, "cells": 3}, "mean_coordination": {"mean": 3.218, "standard_error": 0.017, "cells": 6}, "mean_bond_length_angstrom": {"mean": 1.487, "standard_error": 0.004, "cells": 6}, "formation_energy_ev_per_atom": {"mean": -0.534, "standard_error": 0.017, "cells": 6}, "pressure_gpa": {"mean": 1.117, "standard_error": 0.668, "cells": 6}, "reuss_lower_bound_on_youngs_modulus_gpa": 73.855, "neighbours": {"B": {"B": {"number": 0.117, "median_distance_angstrom": 1.773}, "C": {"number": 0.661, "median_distance_angstrom": 1.57}, "H": {"number": 0.054, "median_distance_angstrom": 1.201}, "N": {"number": 2.238, "median_distance_angstrom": 1.452}}, "C": {"B": {"number": 1.411, "median_distance_angstrom": 1.57}, "C": {"number": 0.857, "median_distance_angstrom": 1.529}, "H": {"number": 1.491, "median_distance_angstrom": 1.095}, "N": {"number": 0.036, "median_distance_angstrom": 1.468}}, "H": {"B": {"number": 0.062, "median_distance_angstrom": 1.201}, "C": {"number": 0.799, "median_distance_angstrom": 1.095}, "N": {"number": 0.144, "median_distance_angstrom": 1.016}}, "N": {"B": {"number": 2.876, "median_distance_angstrom": 1.452}, "C": {"number": 0.022, "median_distance_angstrom": 1.468}, "H": {"number": 0.161, "median_distance_angstrom": 1.016}}}, "notes_on_the_results": {"remarks": ["Cell 1 gave no response to a field. Its gap in r²SCAN is under 0.25 eV, which is too narrow for a finite field.", "The cells together hold free molecules, which a real film might lose: 2 CH4.", "HSE06's highest filled and lowest empty levels at Γ, which may be a defect's, lie 0.35, 3.57, 2.88, 2.18 eV apart in the cells. It puts the six levels on each side of the gap 0.80 eV further apart, on average, than r²SCAN does.", "The cells' own indices are 1.859, 1.926, 1.948."]}, "run_times": ["melt and quenches on learned NEPs in LAMMPS, and an anneal on PET-MAD-S 1.6, 6 runs (122 to 125 atoms): 6,809 to 6,919 s each on 4 vCPUs (AMD EPYC).", "r²SCAN+rVV10 relaxation in VASP, 6 runs (122 to 125 atoms): 471 to 1,646 s each on 16 vCPUs (AMD EPYC, Intel Xeon).", "r²SCAN response to a field in VASP, with no result: 92 s on 16 vCPUs (AMD EPYC).", "r²SCAN+rVV10 elastic constants in VASP, 6 runs (122 to 125 atoms): 484 to 2,453 s each on 16 vCPUs (AMD EPYC, Intel Xeon).", "HSE06 levels in VASP, 4 runs (122 to 125 atoms): 61 to 371 s each on 16 vCPUs (AMD EPYC, Intel Xeon).", "r²SCAN optical spectrum in VASP, 4 runs (122 to 125 atoms): 280 to 539 s each on 16 vCPUs (AMD EPYC, Intel Xeon).", "r²SCAN response to a field in VASP, 3 runs (122 to 125 atoms): 778 to 1,052 s each on 16 vCPUs (AMD EPYC, Intel Xeon).", "r²SCAN response to a field in VASP (again, by damped steps, as the Born charges had missed their sum rule) (122 atoms): 701 s on 16 vCPUs (AMD EPYC).", "r²SCAN+rVV10 force constants in VASP, 3 runs (122 to 125 atoms): 661 to 992 s each on 16 vCPUs (AMD EPYC)."]}